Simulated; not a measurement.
{"property": "formation energy and charge levels of a defect in a 2D semiconductor or insulator", "host": "monolayer WSe₂ (2H)", "formula": "WSe2", "defect": "an interstitial of Ti inside the layer", "symbol": "Ti_i", "series": ["Interstitials in monolayer WSe₂, with what is put in changing", "Monolayers with Ti as an interstitial, with the host changing", "Ti_i in monolayer WSe₂, with the biaxial strain changing"], "method": "Plane-wave PAW DFT in our DFT code, on a free-standing monolayer that repeats only in its plane, with no symmetry and no vibrations. r²SCAN+rVV10 made 104 rough relaxations in a cell of 48 sites at one k-point, from different sites, remade bonds, random moves and net spins, and from the lowest neutral shapes among 120 relaxations in the learned potential PET-MAD and in another. r²SCAN+rVV10 relaxed the lowest few at each charge in the main cell of 108 sites at Γ, and HSE06, which has no dispersion here, relaxed the lowest few of those, and each charge's shape at the next. r²SCAN+rVV10 also tried HSE06's lowest. rev-vdW-DF2 relaxed only r²SCAN+rVV10's lowest, or failing that HSE06's. Each of these three functionals has its own lattice, which is held. Forces were brought under 0.025 eV/Å. The charges from −2 to +2 were tried. The screened hybrid is a single point on HSE06's structure. It is r²SCAN with a share of exact exchange that follows the sheet's calculated screening, from 6% at short range to 100% at long range. Spin–orbit coupling is only in the values that name it, which are single points with any moment along the normal. Each listed charge's lowest state in the main cell was tested by our DFT code's search for lower electronic states. A charged cell is corrected to a lone defect by our own form of the dielectric-slab correction (after Komsa and others, Phys. Rev. X 4, 031044), with r²SCAN+rVV10's static polarisabilities and the far atoms' potentials.", "lab_check_and_known_error": "This kind missed its lab check for levels, sites and ionisation energies, and passed it for the type of doping. The levels were measured by tunnelling in Mo and W dichalcogenides on substrates, while these sheets are free, and are themselves uncertain by 0.1 to 0.35 eV. With spin–orbit shifts added, HSE06's one-electron levels missed 21 measured depths by 0.30 eV on average (14% of the gap, against a mark of 10%), mostly by being shallower, and ordered 87% of clearly different pairs rightly. Its charge transition levels missed 12 by 0.29 eV (15%), the screened hybrid's by 0.27 (14%), and both ordered only 55% rightly. HSE06 had the measured type of doping in 24 of 26 cases, and the site, shape or spin in 10 of 14, some of them measured on thicker crystals, and two hosts' ionisation energies missed by 3% on average. Before doubtful measurements were set aside those were 25 of 29, 10 of 15 and, for three hosts, 6%. No formation energy was checked against a measurement. In r²SCAN+rVV10, and mostly in Mo and W dichalcogenides, a cell about twice as large moved formation energies and levels by 0.02 eV on average (under 1% of the mean energy or gap), though a shallow carrier's can move by 0.2. In that functional VASP repeated 49 formation energies to 0.02 eV on average (0.7% of their mean size), and 99 levels to under 0.01 eV (0.3% of the gap). In 59 cases from across this kind, a search with three times the starts found an HSE06 state that was over 0.1 eV lower (4% of a typical gap) at 10 of 195 charges, by up to 0.85 eV, though at none in a Mo or W dichalcogenide.", "definitions": "A defect counts as named while its guests stay near their sites and no other atom leaves its own by most of a bond. Other defects of the same atoms, such as swaps, weren't searched in full. Charge transition levels are thermodynamic, between the lowest shapes and spins found at each charge, and include the weakly screened energy of charging a sheet in vacuum. Of the band gaps, only the screened hybrid's and G₀W₀'s have that energy too, so a level just beyond another method's edge (a negative depth) can be inside a free sheet's gap. The screened hybrid's depths can be a few tenths of an eV too large, as its gap is mostly wider than G₀W₀'s and lacks spin–orbit coupling. A substrate or a dielectric would narrow the gap, and make donors and acceptors shallower. A carrier spreads over the cell if its mean weight on the outer half of the atoms is over 60% of that on all. A charge that is only such a carrier isn't counted, and a method that doesn't hold a charge has no value for its levels. A defect that is positive at mid-gap acts as a donor, and one that is negative as an acceptor, while a neutral one may still be a deep trap. There two charges are given where a level lies within 0.1 eV, and a neutral defect's spread carrier counts as given up. The screening length is 2π times the in-plane polarisability. One-electron levels are Kohn–Sham eigenvalues above that method's valence band, aligned by the far atoms with no charge correction. They're among the ten bands on either side of the last filled one, less those that spread over the cell. Without spin or spin–orbit coupling each holds two electrons. HSE06's solid reservoirs have r²SCAN+rVV10's cells, which are scaled to its own minimum unless they hold layers, chains or molecules. In a limit that is rich in one of the host's elements, the monolayer sets the other's, and no further compound is considered. A method in which the monolayer is unstable against its elements has no such limits. Heights count from the bent sheet, and nearest atoms are in Å from the defect's middle, with z along the normal. Moments are Hirshfeld's. A small v is a vacancy.", "notes": ["In HSE06 and r²SCAN+rVV10 neutral Ti_i is metastable, since the same atoms are lower as another defect, which is described at the end. No barrier between them was calculated, and no other neutral value is of that form.", "In HSE06 the level to the charge +2 lies well inside the valence band, and isn't listed.", "In HSE06 the charge +1 is stable over less than 0.15 eV, which is within the method's error."], "host_values": {"lattice_constants_Å": {"HSE06": [3.287], "r²SCAN+rVV10": [3.299], "rev-vdW-DF2": [3.304]}, "bonds_in_HSE06_Å": {"W–Se": [2.52]}, "band_gap_eV": {"HSE06": 2.08, "screened hybrid": 2.58, "r²SCAN+rVV10": 1.7, "rev-vdW-DF2": 1.6, "r²SCAN+rVV10 with spin–orbit coupling": 1.41, "G₀W₀ from r²SCAN, on HSE06's structure": 2.35}, "valence_band_from_the_vacuum_eV": {"HSE06": -5.47, "screened hybrid": -5.77, "r²SCAN+rVV10": -5.34, "rev-vdW-DF2": -5.31, "r²SCAN+rVV10 with spin–orbit coupling": -5.09}, "static_screening_length_in_r²SCAN+rVV10_Å": 44.1, "formation_energy_eV_per_formula_unit": {"HSE06": -1.94, "r²SCAN+rVV10": -1.62, "rev-vdW-DF2": -1.48}}, "formation_energy_when_neutral_eV": {"caution": "Some of these results are doubtful; see the notes after them.", "from hcp Ti": {"HSE06": 3.15, "r²SCAN+rVV10": 3.12, "rev-vdW-DF2": 3.2}, "notes_on_the_results": {"caution": ["At the charge 0 the same atoms were 0.9 eV lower as another defect, in HSE06, which isn't counted."]}}, "energy_released_as_the_free_neutral_atom_joins_the_sheet_eV": {"HSE06": 0.94, "r²SCAN+rVV10": 1.75, "rev-vdW-DF2": 2.2}, "charge_with_the_Fermi_level_at_mid_gap": {"HSE06": "0", "screened hybrid": "0", "r²SCAN+rVV10": "0", "rev-vdW-DF2": "0"}, "charges_stable_within_the_gap": {"HSE06": [1, 0, -1], "screened hybrid": [1, 0, -1]}, "charge_transition_levels": [{"transition": "(+1/0)", "caution": "Some of these results are doubtful; see the notes after them.", "from_the_vacuum_eV": {"HSE06": -5.33, "screened hybrid": -5.3, "r²SCAN+rVV10": -5.29, "rev-vdW-DF2": -5.33, "r²SCAN+rVV10 with spin–orbit coupling": -5.28}, "above_the_valence_band_eV": {"HSE06": 0.14, "screened hybrid": 0.47, "r²SCAN+rVV10": 0.05, "rev-vdW-DF2": -0.02, "r²SCAN+rVV10 with spin–orbit coupling": -0.19}, "below_the_conduction_band_eV": {"HSE06": 1.93, "screened hybrid": 2.11, "r²SCAN+rVV10": 1.65, "rev-vdW-DF2": 1.62, "r²SCAN+rVV10 with spin–orbit coupling": 1.6}, "notes_on_the_results": {"caution": ["At the charge 0 the same atoms were 0.9 eV lower as another defect, in HSE06, which isn't counted."]}}, {"transition": "(0/-1)", "caution": "Some of these results are doubtful; see the notes after them.", "from_the_vacuum_eV": {"HSE06": -3.63, "screened hybrid": -3.64, "r²SCAN+rVV10": -3.67, "rev-vdW-DF2": -3.67, "r²SCAN+rVV10 with spin–orbit coupling": -3.67}, "above_the_valence_band_eV": {"HSE06": 1.84, "screened hybrid": 2.13, "r²SCAN+rVV10": 1.68, "rev-vdW-DF2": 1.64, "r²SCAN+rVV10 with spin–orbit coupling": 1.42}, "below_the_conduction_band_eV": {"HSE06": 0.24, "screened hybrid": 0.45, "r²SCAN+rVV10": 0.02, "rev-vdW-DF2": -0.04, "r²SCAN+rVV10 with spin–orbit coupling": -0.01}, "notes_on_the_results": {"caution": ["At the charge 0 the same atoms were 0.9 eV lower as another defect, in HSE06, which isn't counted. At the charge -1 the same atoms were 0.2 eV lower as another defect, in r²SCAN+rVV10's rough search, which isn't counted."]}}, {"transition": "(-1/-2)", "caution": "Some of these results are doubtful; see the notes after them.", "from_the_vacuum_eV": {"HSE06": -2.99, "screened hybrid": -2.99, "r²SCAN+rVV10": -3.01, "rev-vdW-DF2": -3.12, "r²SCAN+rVV10 with spin–orbit coupling": -3.01}, "above_the_valence_band_eV": {"HSE06": 2.48, "screened hybrid": 2.78, "r²SCAN+rVV10": 2.33, "rev-vdW-DF2": 2.2, "r²SCAN+rVV10 with spin–orbit coupling": 2.07}, "below_the_conduction_band_eV": {"HSE06": -0.4, "screened hybrid": -0.2, "r²SCAN+rVV10": -0.63, "rev-vdW-DF2": -0.6, "r²SCAN+rVV10 with spin–orbit coupling": -0.66}, "notes_on_the_results": {"caution": ["At the charge -1 the same atoms were 0.2 eV lower as another defect, in r²SCAN+rVV10's rough search, which isn't counted."]}}], "agreement_of_the_methods": "HSE06, r²SCAN+rVV10 and rev-vdW-DF2 agree on the sign of the formation energy from the elements, and span 0.08 eV, or 3% of the largest. HSE06, screened hybrid, r²SCAN+rVV10 and rev-vdW-DF2 agree on its charge at mid-gap. From the vacuum, the 4 functionals' (+1/0) levels span 0.04 eV, or 2% of HSE06's gap. From the vacuum, the 4 functionals' (0/-1) levels span 0.04 eV, or 2% of HSE06's gap. From the vacuum, the 4 functionals' (-1/-2) levels span 0.13 eV, or 6% of HSE06's gap.", "states": [{"charge": 1, "method": "HSE06", "net_spin_μB": 1, "structure": "One W lies in the sheet's middle plane, in a hollow, with 1 Ti at 2.41 Å, 4 W at 2.46 (×2) and 3.81 (×2) Å and 6 Se at 2.52 (×4) and 2.59 (×2) Å. One Ti lies 0.66 Å sideways from a site of W, with 6 Se at 2.36 (×2) and 2.92 (×4) Å and 5 W at 2.41, 2.83 (×2) and 3.42 (×2) Å. Of the host's atoms, these have drawn together: W–W from 3.29 to 2.94 Å (×2).", "largest_moments_μB": ["Ti 0.45", "W 0.34"], "Bader_charges_e": ["W +0.85", "Ti +1.40"], "one_electron_levels_in_the_gap_eV": {"HSE06": ["1.57: up, empty, 61% on W, 33% on Se, 6% on Ti", "1.92 (×2): up, empty, 68% on W, 31% on Se", "1.95: up, empty, 64% on W, 28% on Se, 8% on Ti", "0.86: down, empty, 50% on W, 26% on Ti, 25% on Se", "1.66: down, empty, 63% on W, 32% on Se, 5% on Ti", "1.94 (×2): down, empty, 67% on W, 30% on Se", "1.96: down, empty, 65% on W, 32% on Se"], "r²SCAN+rVV10 with spin–orbit coupling": ["0.23: empty", "1.00: empty", "1.05: empty", "1.24 (×2): empty", "1.31 (×3): empty", "1.32: empty"]}, "charge_correction_eV": 0.75, "nearest_atoms": ["W -1.04 0.60 0.00", "Ti 1.04 -0.60 0.00", "Se 2.34 -1.35 1.81", "Se 2.35 -1.35 -1.82", "W -1.15 3.06 0.00", "W -3.23 -0.54 0.00", "Se 0.48 1.74 1.65", "Se 0.48 1.74 -1.65", "Se -1.27 -1.28 1.65", "Se -1.27 -1.28 -1.65", "Se -2.80 1.62 1.61", "Se -2.80 1.62 -1.61", "W 2.18 -3.19 0.00", "W 3.86 -0.29 0.00", "W 2.19 2.62 0.00", "W -1.17 -3.21 0.00"], "next_states_found": [{"higher_by_eV": {"HSE06": 0.35}, "net_spin_μB": 1, "structure": "One W lies in the sheet's middle plane, in a hollow, with 6 Se at 2.50 (×2), 2.53 (×2) and 2.64 (×2) Å, 4 W at 2.50 (×2), 3.74 and 3.81 Å and 1 Ti at 2.61 Å. One Ti lies 1.24 Å sideways from a site of W, with 6 Se at 2.42 (×2), 2.65 (×2) and 2.97 (×2) Å and 4 W at 2.51, 2.61, 2.76 and 3.34 Å. From it, that site's other neighbours are 2 Se at 3.70 Å."}]}, {"charge": 0, "method": "HSE06", "net_spin_μB": 0, "structure": "One W lies in the sheet's middle plane, in a hollow, with 1 Ti at 2.39 Å, 4 W at 2.46 (×2) and 3.84 (×2) Å and 6 Se at 2.52 (×4) and 2.57 (×2) Å. One Ti lies 0.60 Å sideways from a site of W, with 6 Se at 2.38 (×2) and 2.86 (×4) Å and 5 W at 2.39, 2.89 (×2) and 3.40 (×2) Å. Of the host's atoms, these have drawn together: W–W from 3.29 to 2.93 Å (×2).", "Bader_charges_e": ["W +0.81", "Ti +1.42"], "one_electron_levels_in_the_gap_eV": {"HSE06": ["0.14: filled, 47% on W, 27% on Se, 26% on Ti", "1.77: empty, 64% on W, 32% on Se", "2.03: empty, 65% on W, 32% on Se"], "r²SCAN+rVV10 with spin–orbit coupling": ["0.08 (×2): filled", "1.16 (×2): empty", "1.37 (×2): empty", "1.40 (×2): empty"]}, "nearest_atoms": ["W -1.03 0.60 0.00", "Ti 1.03 -0.60 0.00", "Se 2.38 -1.38 1.81", "Se 2.38 -1.37 -1.80", "W -1.09 3.05 0.00", "W -3.19 -0.58 0.00", "Se 0.54 1.70 1.64", "Se -1.20 -1.31 1.64", "Se 0.54 1.70 -1.63", "Se -1.20 -1.31 -1.63", "Se -2.76 1.59 1.62", "Se -2.76 1.59 -1.62", "W 2.23 -3.23 0.00", "W 3.91 -0.32 0.00", "W 2.25 2.58 0.00", "W -1.11 -3.24 0.00"], "next_states_found": [{"higher_by_eV": {"HSE06": 0.07}, "net_spin_μB": 0, "structure": "One Ti lies in the sheet's middle plane, in a hollow, with 6 W at 2.37 (×3) and 3.86 (×3) Å and 6 Se at 2.52 Å."}, {"higher_by_eV": {"HSE06": 0.51}, "net_spin_μB": 0, "structure": "One W lies in the sheet's middle plane, in a hollow, with 6 Se at 2.49 (×2), 2.55 (×2) and 2.65 (×2) Å, 4 W at 2.51 (×2), 3.66 and 3.84 Å and 1 Ti at 2.66 Å. One Ti lies 1.34 Å sideways from a site of W, with 6 Se at 2.42 (×2), 2.63 (×2) and 2.87 (×2) Å and 4 W at 2.49, 2.66, 2.69 and 3.39 Å. From it, that site's other neighbours are 2 Se at 3.83 Å."}]}, {"charge": -1, "method": "HSE06", "net_spin_μB": 1, "structure": "One W lies in the sheet's middle plane, in a hollow, with 6 Se at 2.49 (×2), 2.56 (×2) and 2.65 (×2) Å, 4 W at 2.51, 2.53, 3.74 and 3.86 Å and 1 Ti at 2.65 Å. One Ti lies in the sheet's middle plane, in a hollow, with 6 Se at 2.45 (×2), 2.62 (×2) and 2.76 (×2) Å and 4 W at 2.49, 2.60, 2.65 and 3.58 Å. A site of W is empty, and around it Se–Se is 3.31, 3.35, 3.41, 3.58 (×2), 3.65 (×2) and 3.70 (×2) Å, against 3.29 and 3.32 Å in the perfect sheet.", "largest_moments_μB": ["W 0.43", "Ti 0.18", "W 0.08", "W 0.07", "W 0.07"], "Bader_charges_e": ["W +0.92", "Ti +1.38"], "one_electron_levels_in_the_gap_eV": {"HSE06": ["0.20: up, filled, 57% on W, 29% on Se, 14% on Ti", "0.40: up, filled, 61% on W, 28% on Se, 11% on Ti", "0.71: up, filled, 60% on W, 32% on Se, 8% on Ti", "1.80: up, empty, 69% on W, 29% on Se", "0.26: down, filled, 56% on W, 28% on Se, 16% on Ti", "0.65: down, filled, 66% on W, 31% on Se", "1.71: down, empty, 61% on W, 31% on Se, 8% on Ti", "1.88: down, empty, 68% on W, 26% on Se, 7% on Ti"], "r²SCAN+rVV10 with spin–orbit coupling": ["0.07: filled", "0.15: filled", "0.29: filled", "0.46: filled", "0.53: filled", "1.12: empty", "1.20: empty", "1.25: empty"]}, "charge_correction_eV": 0.74, "nearest_atoms": ["W -1.33 0.31 0.00", "Ti 1.31 0.16 0.00", "Se 1.83 -1.52 1.71", "Se 1.83 -1.52 -1.71", "Se -1.74 -1.50 1.66", "Se -1.74 -1.50 -1.66", "W 3.64 -0.72 0.00", "W -3.61 -0.76 0.00", "W -1.61 2.83 0.00", "Se 0.01 1.70 1.67", "Se 0.01 1.70 -1.67", "W 1.67 2.73 0.00", "Se -3.18 1.37 1.58", "Se -3.18 1.37 -1.58", "Se 3.24 1.35 1.57", "Se 3.24 1.35 -1.56", "W 1.69 -3.40 0.00", "W -1.63 -3.42 0.00"], "next_states_found": [{"higher_by_eV": {"HSE06": 0.06}, "net_spin_μB": 1, "structure": "One W lies in the sheet's middle plane, in a hollow, with 1 Ti at 2.39 Å, 4 W at 2.47 (×2) and 3.86 (×2) Å and 6 Se at 2.52 (×4) and 2.54 (×2) Å. One Ti lies 0.57 Å sideways from a site of W, with 6 Se at 2.39 (×2) and 2.85 (×4) Å and 5 W at 2.39, 2.90 (×2) and 3.42 (×2) Å. Of the host's atoms, these have drawn together: W–W from 3.29 to 2.92 Å (×2) and W–W from 3.29 to 2.93 Å (×2)."}]}, {"charge": -2, "method": "HSE06", "net_spin_μB": 0, "structure": "One W lies in the sheet's middle plane, in a hollow, with 6 Se at 2.49 (×2), 2.55 (×2) and 2.64 (×2) Å, 4 W at 2.52 (×2), 3.81 and 3.85 Å and 1 Ti at 2.62 Å. One Ti lies in the sheet's middle plane, in a hollow, with 6 Se at 2.46 (×2), 2.61 (×2) and 2.75 (×2) Å and 4 W at 2.52, 2.59, 2.62 and 3.63 Å. A site of W is empty, and around it Se–Se is 3.25, 3.33, 3.38, 3.47 (×2), 3.66 (×2) and 3.72 (×2) Å, against 3.29 and 3.32 Å in the perfect sheet.", "Bader_charges_e": ["W +0.85", "Ti +1.41"], "one_electron_levels_in_the_gap_eV": {"HSE06": ["0.37: filled, 55% on W, 30% on Se, 16% on Ti", "0.71: filled, 66% on W, 31% on Se", "1.15: filled, 57% on W, 28% on Se, 15% on Ti", "1.92: empty, 70% on W, 28% on Se"], "r²SCAN+rVV10 with spin–orbit coupling": ["0.25 (×2): filled", "0.53 (×2): filled", "0.94 (×2): filled", "1.29 (×2): empty"]}, "charge_correction_eV": 2.98, "nearest_atoms": ["W -1.32 0.32 0.00", "Ti 1.29 0.17 0.00", "Se 1.80 -1.54 -1.69", "Se 1.80 -1.54 1.69", "Se -1.67 -1.53 1.62", "Se -1.67 -1.53 -1.62", "W -3.58 -0.80 0.00", "W 3.63 -0.76 0.00", "W -1.62 2.84 0.00", "Se 0.01 1.72 1.67", "Se 0.01 1.72 -1.67", "W 1.69 2.73 0.00", "Se -3.16 1.34 1.59", "Se -3.16 1.34 -1.59", "Se 3.24 1.32 1.56", "Se 3.24 1.32 -1.56", "W 1.69 -3.44 0.00", "W -1.61 -3.47 0.00"]}], "lowest_neutral_shapes_of_the_search": [{"method": "r²SCAN+rVV10, roughly, in the small cell", "above_the_lowest_eV": 0.0, "net_spin_μB": 0, "structure": "One W lies in the sheet's middle plane, in a hollow, with 1 Ti at 2.38 Å, 4 W at 2.46 (×2) and 3.84 (×2) Å and 6 Se at 2.53 (×4) and 2.58 (×2) Å. One Ti lies 0.59 Å sideways from a site of W, with 6 Se at 2.38 (×2), 2.81 (×2) and 2.91 (×2) Å and 5 W at 2.38, 2.83, 2.89, 3.34 and 3.47 Å. Of the host's atoms, these have drawn together: W–W from 3.30 to 2.86 Å, W–W from 3.30 to 2.89 Å and W–W from 3.30 to 2.92 Å (×2)."}, {"method": "r²SCAN+rVV10, roughly, in the small cell", "above_the_lowest_eV": 0.16, "net_spin_μB": 0, "structure": "One Ti lies in the sheet's middle plane, in a hollow, with 6 W at 2.37 (×3) and 3.86 (×3) Å and 6 Se at 2.53 Å. Of the host's atoms, these have drawn together: W–W from 3.30 to 2.90 Å (×2), W–W from 3.30 to 2.91 Å (×2) and W–W from 3.30 to 2.92 Å (×2)."}, {"method": "r²SCAN+rVV10, roughly, in the small cell", "above_the_lowest_eV": 0.67, "net_spin_μB": 0, "structure": "One W lies in the sheet's middle plane, in a hollow, with 6 Se at 2.50 (×2), 2.54 (×2) and 2.66 (×2) Å, 4 W at 2.50 (×2), 3.71 and 3.82 Å and 1 Ti at 2.61 Å. One Ti lies 1.30 Å sideways from a site of W, with 6 Se at 2.42 (×2), 2.63 (×2) and 2.92 (×2) Å and 4 W at 2.48, 2.61, 2.71 and 3.39 Å. From it, that site's other neighbours are 2 Se at 3.73 Å. Of the host's atoms, these have drawn together: W–W from 3.30 to 2.92 Å."}, {"method": "r²SCAN+rVV10, roughly, in the small cell", "above_the_lowest_eV": 0.7, "net_spin_μB": 0, "structure": "One W lies 0.49 Å along the normal and 1.05 Å sideways from a site of W, with 7 Se at 2.45 (×2), 2.71 (×2), 2.77, 2.98 and 3.32 Å, 1 Ti at 2.45 Å and 4 W at 2.68 (×2), 3.56 and 3.58 Å. One Se lies 0.80 Å outwards and 0.68 Å sideways from a site of Se, with 1 Ti at 2.30 Å and 2 W at 2.86 and 2.88 Å. One Ti lies 0.57 Å inwards and 1.14 Å sideways from a site of Se, with 4 Se at 2.30, 2.50 (×2) and 2.53 Å and 5 W at 2.45, 2.83, 2.86, 3.58 and 3.67 Å. Those two sites are 2.53 Å apart."}], "the_same_neutral_atoms_as_another_defect": {"lower_by_eV": {"HSE06": 0.94, "r²SCAN+rVV10": 0.93}, "method": "HSE06", "net_spin_μB": 0, "structure": "One Se lies 2.14 Å outwards and 0.59 Å sideways from a site of Se, with 1 Ti at 2.23 Å. From it, that site's other neighbours are 3 W at 3.95 and 4.45 (×2) Å. One Ti lies 0.42 Å outwards and 0.84 Å sideways from a site of Se, with 3 Se at 2.23 and 2.60 (×2) Å and 4 W at 2.70 (×2), 3.31 and 3.60 Å."}, "run_times": ["r²SCAN+rVV10 single point in our DFT code (48 atoms): 18 s on 4 vCPUs (AMD EPYC).", "r²SCAN+rVV10 rough relaxations of the search, up to eight in turn, in our DFT code, 19 runs (49 atoms): 112 to 3,806 s each on 4 vCPUs (AMD EPYC, Intel Xeon).", "relaxations with a learned potential, and not DFT (49 atoms): 9 s on one shared H100.", "relaxations with the learned potential PET-MAD, and not DFT (49 atoms): 125 s on 16 vCPUs (AMD EPYC).", "r²SCAN+rVV10 single point in our DFT code, 7 runs (108 to 109 atoms): 36 to 167 s each on 16 vCPUs (AMD EPYC).", "r²SCAN+rVV10 relaxation in our DFT code, 16 runs (109 atoms): 78 to 473 s each on 16 vCPUs (AMD EPYC).", "HSE06 single point in our DFT code (108 atoms): 14 s on one H200.", "HSE06 relaxation in our DFT code, 11 runs (109 atoms): 13 to 25 s each on one H200.", "HSE06 relaxation in our DFT code (109 atoms): 296 s on 16 vCPUs (AMD EPYC).", "r²SCAN+rVV10 search for a lower electronic state in our DFT code, 7 runs (109 atoms): 270 to 1,441 s each on 16 vCPUs (AMD EPYC, Intel Xeon).", "HSE06 search for a lower electronic state in our DFT code, 6 runs (109 atoms): 38 to 108 s each on one H200.", "screened hybrid single point in our DFT code (108 atoms): 24 s on one H100.", "screened hybrid single point with a search for a lower electronic state in our DFT code, 5 runs (109 atoms): 45 to 142 s each on one H200.", "rev-vdW-DF2 single point in our DFT code (108 atoms): 27 s on 16 vCPUs (AMD EPYC).", "rev-vdW-DF2 relaxation with a search for a lower electronic state in our DFT code, 5 runs (109 atoms): 92 to 318 s each on 16 vCPUs (AMD EPYC).", "r²SCAN+rVV10 spin–orbit single point in our DFT code (108 atoms): 14 s on one H100.", "r²SCAN+rVV10 spin–orbit single point with a search for a lower electronic state in our DFT code, 5 runs (109 atoms): 18 to 44 s each on one H200.", "HSE06 search for a lower electronic state in our DFT code, 2 runs (109 atoms): 50 to 58 s each on one H100."]}